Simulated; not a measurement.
{"material": "amorphous SiO₂/largely crystalline HfO₂ with an oxide layer of Pb", "family": "dipole layers between amorphous silica and largely crystalline hafnia", "design": {"dopant": "Pb", "codopant": null, "share": 50}, "added_cations_1e14_per_cm2": {"Pb": 7.26}, "method": "Learned potentials made this structure. NEP89 quenched the two films, and PET-MAD relaxed them, and then, with every mass set to 25 u, melted the middle of the stack at 5000 K, held it at 3200 K for 4.5 ps, cooled it to 1400 K in 9 ps and then to 100 K, and relaxed it. r²SCAN at 500 eV (PAW, Γ point, dipole correction) then relaxed it for up to 12 steps, towards 0.12 eV/Å. Atoms tagged 0 stayed where the potentials put them, and those tagged 2 moved as one body. The undoped stacks' and crystalline oxides' values were calculated beforehand in the DFT code, with the same PAW files. A threshold shift is the vacuum step of a blank, which is the same stack with a layer of HfO₂, less this stack's.", "check_against_measurements": "This method missed its check: for six elements, differences between mean shifts were 0.32 V off, where 0.25 was allowed and predicting no change gives 0.44. That supports a large change's direction, and not its size. The other quantities are unchecked. No measured shift was compared for Pb.", "limits": "There is no silicon channel, gate metal or fixed charge, and the layer was put at the interface by hand. The potentials have no explicit long-range electrostatics. PET-MAD's energies favour large dipoles more than r²SCAN's do, so it probably exaggerates differences between layers. The slab's free faces can set its gap. The melt's height is fixed by an assumed volume for each oxide, which the added thickness mostly repeats.", "note": "This is one small glass. Its step scatters from glass to glass by 0.6 to 1.2 V, depending on the layer, so only the mean of many is a prediction. A state's shares are as the DFT code divides it among the atoms, and another division would give other shares.", "zero_of_the_shifts": "The blank only adds HfO₂ to HfO₂, which should shift nothing, yet its vacuum step lies 0.26 ± 0.05 V from that of the stack with no layer, for an unknown cause. So the zero of these shifts is unsure by about that much, and those from the blank were mostly more negative than the measured ones.", "threshold_shift_of_all_cells_V": {"mean": -0.876, "standard_error": 0.071, "cells": 128, "mean_from_the_stack_with_no_layer": -0.611}, "r2SCAN": {"vacuum_step_hafnia_less_silica_eV": -0.725, "slab_gap_eV": 3.732, "highest_filled_state_shares": {"O": 0.96, "Si": 0.0, "Hf": 0.04, "Pb": 0.0}, "lowest_empty_state_shares": {"O": 0.43, "Si": 0.01, "Hf": 0.13, "Pb": 0.44}, "threshold_shift_V": -0.282, "largest_force_left_eV_per_angstrom": 0.082, "dopants": {"Pb": {"effective_coordination_number": 3.17, "oxygen_bond_angstrom": 2.35, "share_of_its_oxygens_on_Si": 0.61, "share_of_its_oxygens_on_Hf": 0.52}}, "Si_O_Si_bridges": 40, "oxygens_on_one_Si": 16, "O_O_bonds": 0}, "structure_from_the_learned_potentials": {"cell_angstrom": [10.5, 10.5, 30.0], "elements": "O Si O Si O O O O O O Si O Si O O O O Si O Si O O O Si O O Si O O O O Si Si Si O O Si O Si O O O O O O O Si Si Si O Si O Si Si O Si O O O O Si O Si Si O O O O O O Si O O Hf O O Hf Hf Hf Hf O Hf O O Hf O Hf Hf Hf Hf O Hf O O O Hf O O Hf Hf O O O O O O O O O O O Hf Hf O O O O O Hf O Hf Hf O Hf Hf O O O Hf O O O O O O O Hf O O O O O O O O O Pb O Pb O O Pb O Pb Pb Pb Pb O Pb O", "tags": "0111001110100100101001000110011000001110001100011101000001111011111110112112122221121222211112211221122221221212112122212112111222211211111212111111111111111111", "positions_angstrom": [[3.092, 1.121, 7.748], [8.656, 9.674, 10.341], [5.336, 5.359, 9.938], [2.49, 2.828, 10.919], [2.183, 6.984, 5.957], [3.866, 6.94, 7.997], [1.763, 2.405, 9.537], [9.756, 8.571, 9.707], [1.099, 9.767, 12.29], [9.058, 6.115, 8.666], [2.318, 10.382, 11.478], [5.565, 9.463, 7.59], [1.804, 0.98, 8.713], [0.256, 6.263, 10.707], [3.583, 2.873, 5.934], [0.832, 9.074, 6.595], [6.684, 2.469, 14.051], [8.568, 6.41, 7.156], [2.031, 10.338, 9.844], [7.041, 9.083, 8.151], [3.903, 4.361, 8.231], [9.076, 3.256, 10.8], [1.005, 6.893, 8.268], [4.42, 4.039, 6.717], [9.868, 6.897, 6.266], [8.497, 9.527, 11.938], [4.133, 3.932, 15.926], [9.535, 0.22, 5.587], [8.294, 2.97, 8.216], [9.308, 2.117, 13.955], [4.432, 2.384, 16.278], [8.001, 0.454, 6.12], [0.483, 0.132, 6.322], [3.167, 1.306, 6.143], [6.786, 10.088, 5.382], [8.024, 4.979, 6.533], [1.706, 5.785, 11.33], [7.577, 4.91, 14.155], [6.279, 4.055, 13.745], [7.524, 7.674, 7.398], [7.779, 2.079, 5.941], [0.487, 0.898, 7.769], [7.202, 9.076, 9.748], [6.016, 4.266, 12.174], [7.997, 10.326, 7.649], [5.934, 3.531, 6.923], [3.774, 6.914, 6.353], [8.183, 2.449, 9.78], [1.472, 5.443, 16.301], [5.468, 10.198, 16.571], [7.532, 3.424, 6.865], [8.288, 3.023, 16.304], [3.947, 5.738, 9.104], [5.308, 9.598, 5.993], [4.627, 8.132, 5.641], [0.841, 7.464, 6.744], [4.285, 0.281, 5.575], [4.064, 3.188, 10.781], [1.717, 4.14, 11.55], [8.552, 0.806, 9.998], [8.058, 2.147, 14.915], [4.343, 5.45, 5.889], [10.252, 7.007, 9.36], [5.525, 3.895, 10.683], [6.562, 2.771, 10.103], [1.902, 6.642, 12.66], [2.209, 6.869, 16.149], [2.853, 6.057, 10.223], [4.874, 4.324, 14.512], [1.712, 0.873, 5.51], [6.729, 9.88, 15.604], [2.51, 4.223, 15.794], [3.707, 3.129, 22.611], [9.312, 9.035, 17.42], [6.108, 9.774, 14.115], [8.907, 8.375, 24.566], [3.848, 8.506, 19.841], [10.204, 3.124, 24.194], [2.293, 8.377, 23.093], [4.956, 3.125, 24.196], [6.428, 10.125, 22.804], [8.167, 1.632, 17.844], [6.21, 1.961, 18.504], [8.956, 6.624, 22.608], [4.273, 0.816, 17.757], [8.907, 1.377, 24.566], [10.204, 6.624, 24.194], [10.205, 10.124, 24.195], [7.541, 1.375, 23.09], [4.807, 5.571, 18.835], [7.592, 8.42, 20.956], [6.585, 3.263, 20.065], [7.822, 10.194, 18.616], [8.956, 10.123, 22.608], [3.658, 8.378, 24.569], [9.856, 3.888, 20.667], [3.738, 9.706, 11.925], [3.658, 4.881, 24.57], [2.292, 4.878, 23.094], [7.755, 6.618, 19.94], [7.747, 4.702, 21.046], [0.848, 4.875, 24.616], [3.658, 1.378, 24.568], [8.907, 4.876, 24.567], [1.179, 6.627, 22.805], [2.086, 8.413, 20.838], [8.958, 3.125, 22.608], [6.101, 8.374, 24.614], [2.55, 0.487, 16.486], [6.429, 3.124, 22.805], [7.783, 8.756, 16.056], [4.955, 10.124, 24.195], [2.001, 8.827, 16.512], [3.155, 6.717, 19.104], [6.1, 1.374, 24.617], [9.91, 0.577, 17.68], [1.178, 3.125, 22.807], [1.179, 10.127, 22.806], [7.542, 4.875, 23.09], [3.224, 9.35, 18.188], [2.291, 1.376, 23.094], [1.146, 6.526, 19.423], [0.643, 2.753, 19.738], [7.541, 8.375, 23.091], [6.835, 10.154, 20.3], [1.724, 4.843, 20.861], [8.598, 2.997, 19.274], [3.707, 10.126, 22.61], [4.955, 6.624, 24.194], [6.428, 6.624, 22.803], [3.707, 6.628, 22.61], [6.764, 5.068, 18.87], [8.466, 7.446, 18.369], [0.849, 8.375, 24.618], [4.976, 10.257, 19.704], [2.314, 1.22, 21.047], [2.62, 3.024, 20.34], [5.588, 7.316, 19.644], [9.806, 5.778, 20.0], [0.849, 1.374, 24.618], [2.974, 9.016, 14.756], [6.1, 4.874, 24.616], [3.048, 2.226, 18.586], [7.689, 0.763, 15.762], [7.236, 1.472, 20.992], [0.07, 5.266, 15.53], [8.433, 5.425, 16.238], [4.671, 5.011, 16.996], [6.417, 0.147, 12.119], [1.206, 5.23, 17.924], [4.621, 3.967, 20.052], [0.648, 10.263, 20.48], [0.589, 8.187, 18.348], [9.686, 4.008, 12.764], [3.853, 7.707, 13.205], [10.338, 8.416, 13.351], [3.698, 0.619, 14.438], [0.13, 9.02, 15.855], [1.114, 2.203, 17.171], [2.409, 1.516, 11.884]]}, "structure_after_r2SCAN": {"cell_angstrom": [10.5, 10.5, 30.0], "elements": "O Si O Si O O O O O O Si O Si O O O O Si O Si O O O Si O O Si O O O O Si Si Si O O Si O Si O O O O O O O Si Si Si O Si O Si Si O Si O O O O Si O Si Si O O O O O O Si O O Hf O O Hf Hf Hf Hf O Hf O O Hf O Hf Hf Hf Hf O Hf O O O Hf O O Hf Hf O O O O O O O O O O O Hf Hf O O O O O Hf O Hf Hf O Hf Hf O O O Hf O O O O O O O Hf O O O O O O O O O Pb O Pb O O Pb O Pb Pb Pb Pb O Pb O", "tags": "0111001110100100101001000110011000001110001100011101000001111011111110112112122221121222211112211221122221221212112122212112111222211211111212111111111111111111", "positions_angstrom": [[3.092, 1.121, 7.748], [8.643, 9.665, 10.346], [5.333, 5.34, 9.928], [2.444, 2.817, 10.918], [2.183, 6.984, 5.957], [3.866, 6.94, 7.997], [1.73, 2.402, 9.528], [9.744, 8.569, 9.696], [1.004, 9.747, 12.215], [9.058, 6.115, 8.666], [2.257, 10.368, 11.462], [5.565, 9.463, 7.59], [1.804, 0.98, 8.713], [0.249, 6.259, 10.695], [3.583, 2.873, 5.934], [0.832, 9.074, 6.595], [6.539, 2.395, 14.037], [8.568, 6.41, 7.156], [2.029, 10.328, 9.823], [7.041, 9.083, 8.151], [3.903, 4.361, 8.231], [8.992, 3.242, 10.812], [1.005, 6.893, 8.268], [4.42, 4.039, 6.717], [9.868, 6.897, 6.266], [8.464, 9.515, 11.936], [3.954, 3.891, 15.831], [9.535, 0.22, 5.587], [8.294, 2.97, 8.216], [9.172, 2.09, 13.886], [4.246, 2.357, 16.228], [8.001, 0.454, 6.12], [0.483, 0.132, 6.322], [3.167, 1.306, 6.143], [6.786, 10.088, 5.382], [8.024, 4.979, 6.533], [1.69, 5.77, 11.324], [7.418, 4.843, 14.171], [6.144, 3.98, 13.717], [7.524, 7.674, 7.398], [7.779, 2.079, 5.941], [0.487, 0.898, 7.769], [7.19, 9.063, 9.746], [5.978, 4.183, 12.137], [7.997, 10.326, 7.649], [5.934, 3.531, 6.923], [3.774, 6.914, 6.353], [8.14, 2.426, 9.769], [1.305, 5.417, 16.199], [5.323, 10.176, 16.47], [7.532, 3.424, 6.865], [8.164, 2.957, 16.249], [3.947, 5.738, 9.104], [5.308, 9.598, 5.993], [4.627, 8.132, 5.641], [0.841, 7.464, 6.744], [4.285, 0.281, 5.575], [4.016, 3.163, 10.75], [1.68, 4.129, 11.55], [8.53, 0.792, 9.99], [7.935, 2.086, 14.861], [4.343, 5.45, 5.889], [10.249, 7.01, 9.355], [5.487, 3.852, 10.644], [6.504, 2.724, 10.039], [1.878, 6.631, 12.651], [2.051, 6.837, 16.048], [2.848, 6.036, 10.222], [4.697, 4.239, 14.407], [1.712, 0.873, 5.51], [6.598, 9.816, 15.532], [2.334, 4.191, 15.699], [3.495, 3.077, 22.518], [9.162, 8.988, 17.346], [6.006, 9.706, 14.035], [8.695, 8.323, 24.473], [3.682, 8.434, 19.759], [9.992, 3.072, 24.101], [2.081, 8.324, 23.0], [4.744, 3.072, 24.102], [6.216, 10.072, 22.71], [8.023, 1.568, 17.775], [6.05, 1.877, 18.42], [8.744, 6.572, 22.515], [4.122, 0.758, 17.703], [8.695, 1.325, 24.472], [9.992, 6.572, 24.1], [9.993, 10.071, 24.102], [7.329, 1.322, 22.997], [4.653, 5.518, 18.728], [7.39, 8.356, 20.871], [6.404, 3.205, 19.964], [7.668, 10.13, 18.531], [8.744, 10.071, 22.515], [3.446, 8.325, 24.476], [9.661, 3.828, 20.579], [3.668, 9.703, 11.934], [3.446, 4.829, 24.477], [2.08, 4.826, 23.001], [7.587, 6.562, 19.862], [7.551, 4.642, 20.956], [0.636, 4.823, 24.523], [3.446, 1.326, 24.475], [8.695, 4.824, 24.474], [0.967, 6.574, 22.712], [1.895, 8.356, 20.735], [8.746, 3.073, 22.514], [5.889, 8.322, 24.521], [2.403, 0.434, 16.413], [6.217, 3.072, 22.712], [7.617, 8.668, 16.003], [4.743, 10.072, 24.102], [1.846, 8.79, 16.431], [2.989, 6.641, 19.036], [5.888, 1.322, 24.524], [9.777, 0.525, 17.664], [0.966, 3.073, 22.714], [0.967, 10.074, 22.713], [7.33, 4.822, 22.997], [3.076, 9.28, 18.105], [2.079, 1.324, 23.001], [0.976, 6.476, 19.34], [0.468, 2.71, 19.66], [7.329, 8.323, 22.998], [6.676, 10.097, 20.209], [1.562, 4.805, 20.769], [8.417, 2.947, 19.192], [3.495, 10.074, 22.517], [4.743, 6.572, 24.101], [6.216, 6.572, 22.71], [3.495, 6.575, 22.517], [6.604, 5.02, 18.771], [8.333, 7.403, 18.32], [0.637, 8.323, 24.525], [4.814, 10.184, 19.631], [2.124, 1.172, 20.958], [2.444, 2.982, 20.263], [5.421, 7.261, 19.534], [9.635, 5.706, 19.913], [0.637, 1.322, 24.525], [2.844, 8.983, 14.69], [5.888, 4.821, 24.523], [2.873, 2.135, 18.529], [7.598, 0.678, 15.689], [7.052, 1.419, 20.9], [-0.097, 5.259, 15.42], [8.294, 5.384, 16.215], [4.501, 4.987, 16.881], [6.354, 0.111, 12.067], [1.022, 5.207, 17.818], [4.445, 3.907, 19.932], [0.467, 10.229, 20.353], [0.442, 8.151, 18.254], [9.573, 4.005, 12.766], [3.817, 7.691, 13.2], [10.294, 8.355, 13.297], [3.618, 0.582, 14.385], [-0.024, 9.005, 15.77], [0.973, 2.139, 17.077], [2.34, 1.501, 11.875]]}, "run_times": ["melt and quench of 2 cells with the learned potential PET-MAD, 64 runs (160 atoms): 1,930 to 5,071 s each on 4 vCPUs (AMD EPYC, Intel Xeon).", "r²SCAN relaxation, 128 runs (160 atoms): 90 to 915 s each on 16 vCPUs (AMD EPYC, Intel Xeon).", "HSE06 single point, 4 runs (160 atoms): 415 to 471 s each on 16 vCPUs (AMD EPYC)."]}